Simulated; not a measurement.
{"formula": "BaSrIn2Sn2", "space_group": "P6_3/mmc", "property": "optical response and colour of a metal", "method": {"name": "r²SCAN", "program": "dft", "known_error": "In our tests on 21 metals, its reflectance near 633 nm missed the measured one by 4 percentage points in the median, but by 19 to 28 in copper, TiN and AuAl₂, and in an earlier test by 38 in VN."}, "notes": ["The spectrum is that of independent particles, without local fields or spin–orbit coupling. The free electrons' damping isn't calculated, but taken as 0.1 eV. The transitions between bands are smeared by 0.1 eV, and their lifetimes, which would smooth peaks and dips, are left out.", "A reflectance is a flat surface's at normal incidence, and the colour is that of its mirror reflection in daylight. They and ε are means over polarisations. The film is free-standing and has that mean ε, and the sunlight is AM1.5G. The sphere is far smaller than the wavelength, and a value for a range is a mean over photon energy.", "The lowest plasmon is taken as the first energy at which ε₁ rises through zero with an ε₂ under 2, or under 5 if that zero is sharp. The strongest peak of energy loss can lie far higher. Over 8 eV ε₁ often grazes zero, so the plasmon can be many eV wide, and another zero could have counted. Its energy hasn't been tested against measurement."], "caution": "The crystal's structure or ground state is in some doubt; see the notes after the results.", "values": {"unscreened_plasma_energy_of_free_electrons_eV": 2.13, "least_unscreened_plasma_energy_over_polarisations_eV": 1.75, "polarisation_of_plasmon_and_onset": "along c", "lowest_plasmon_eV": 10.87, "interband_onset_eV": 0.48, "reflectance_percent": {"450 nm": 49, "550 nm": 49, "633 nm": 48, "650 nm": 48}, "permittivity_at_633_nm": {"ε1": 11, "ε2": 21}, "interband_ε2": {"0.5 eV": 5.2, "0.75 eV": 23, "1 eV": 18, "1.25 eV": 19, "1.5 eV": 19, "2 eV": 22, "3 eV": 13, "5 eV": 6.2}, "colour_CIELAB": {"L*": 75, "a*": -1, "b*": -1, "C*": 1}, "sunlight_absorbed_by_an_opaque_piece_percent": 49, "daylight_through_a_10_nm_film_percent": 20, "width_of_hyperbolic_range_eV": 0.0, "absorption_of_a_small_sphere_in_water_um2_per_um3": {"400 to 700 nm": 14, "700 to 1350 nm": 5.5}, "mean_interband_ε2_from_800_to_2500_nm": 18}, "structure": {"cell": {"a": 4.841, "c": 19.801}, "sites": [["Ba", "2b", 0, 0, 0.25], ["Sr", "2a", 0, 0, 0], ["In", "4f", "1/3", "2/3", 0.1472], ["Sn", "4f", "1/3", "2/3", 0.6051]], "relaxed_in": "r²SCAN", "starting_structure": "a calculated one from the Open Quantum Materials Database"}, "ground_state": {"method": "r²SCAN", "program": "dft", "energy_above_hull_meV_per_atom": 30, "magnetic_order": "none"}, "notes_on_the_results": {"notes": ["The free electrons' plasma energy is 2.13 eV (1.8 across c and 2.7 along c). The plasmon is given for light polarised along c, where the crystal conducts best. That polarisation's ε₁ first rises through zero at 0.44 eV, but with an ε₂ of 9.0 that is too damped to count as a plasmon. The lowest zero that is sharp, or has little loss, is the plasmon at 10.87 eV.", "Up to 8 eV, the mean ε₂ of the transitions between bands has local peaks of 25 at 0.8 eV and 24 at 2.2 eV. For light polarised along c, the ε₂ of the transitions between bands first reaches 1 at 0.48 eV. A clear window, in which it stays under 1 just above the plasmon, is looked for only where the plasmon lies under 5 eV.", "At 633 nm, by axis, ε is 16 + 28i across c and −0.06 + 6.4i along c. Depending on the polarisation, it reflects 54% across c and 35% along c, a contrast of 19 points.", "The absorption of a small sphere of it in water has no strong, clear peak between 0.5 and 5 eV, but rises to 89 μm² per μm³ by 5 eV. The sphere's plasmon needs ε₁ near −3.5 and a small ε₂.", "From 2.34 eV to 4.97 eV, ε₁ is negative for one polarisation and positive for another, and that is the widest of several such stretches. But to count as hyperbolic it has to be larger in size than ε₂ in both, and no such range is 0.05 eV wide. Within that stretch it comes nearest at 3.25 eV, where ε is −5.9 + 14i across c and 3.7 + 8.7i along c.", "The remaining notes are on the crystal's structure and ground state.", "The crystal lies 30 meV per atom above another structure of this formula, one from OQMD in space group P6_3/mmc too but with its atoms arranged differently."]}, "run_times": {"this_property": ["r²SCAN single point with independent-particle optics (12 atoms, 243 k-points, 202 bands, k·p interpolation between the k-points): 2.5 min on 4 vCPUs (AMD EPYC)."]}}